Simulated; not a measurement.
{"formula": "MgCuBi", "space_group": "F-43m", "property": "Seebeck coefficient against doping and temperature", "of": {"carriers": "electrons"}, "method": {"name": "Boltzmann equation at a constant relaxation time, on r²SCAN's bands with spin–orbit coupling", "program": "The DFT code and BoltzTraP2 26.3.1", "known_error": "In our tests on six undoped semimetals at 300 K, it had the wrong sign in four, and missed the measured coefficients by 9 to 177 μV/K. In later tests with the DFT code on ScAs and WSi₂, whose bands overlap by over 1 eV, it had the right signs, and missed their small coefficients by up to 7 μV/K. Our only test on a doped crystal whose bands overlap by over 0.1 eV in r²SCAN was Cu₃SbSe₄, which is really a semiconductor, and there it missed measured coefficients by up to 340 μV/K."}, "notes": ["Each mass is that of one parabolic band with as many electrons and the same conductivity or Seebeck coefficient. Those are of the electrons alone, and count the undoped crystal's own among them.", "While one sign of carrier conducts, the coefficient depends on how the relaxation time changes with energy, and not on its length. The second set of values has scattering in proportion to the density of states, which in doped crystals missed measurements by more, nearly always falling short, and sometimes had the wrong sign. Among undoped semimetals it had the measured sign in CoSi, NbP, NbAs, TaAs and ScAs, but on r²SCAN's bands not in Fe₂VAl.", "Doping only moves the Fermi level in the static crystal's bands, which is crude at 10²¹ per cm³. Phonon drag and polarons are left out, and whether the crystal can be so doped or so heated isn't calculated."], "caution": "Some of these results are doubtful; see the notes after them.", "structure": {"cell": {"a": 6.36}, "sites": [["Mg", "4a", 0, 0, 0], ["Cu", "4c", 0.25, 0.25, 0.25], ["Bi", "4b", 0.5, 0.5, 0.5]], "relaxed_in": "r²SCAN", "starting_structure": "a calculated one from the Materials Project"}, "values": {"net_doping_per_cm3": [1e+18, 1e+19, 1e+20, 1e+21], "seebeck_coefficient_microvolt_per_K": {"300 K": [-3, -3, -4, -6], "600 K": [-7, -7, -7, -12], "900 K": [-10, -10, -11, -18]}, "seebeck_coefficient_with_scattering_by_density_of_states_microvolt_per_K": {"300 K": [-2, -2, -3, -4], "600 K": [-4, -4, -5, -7], "900 K": [-6, -6, -7, -9]}, "conductivity_over_relaxation_time_1e18_per_ohm_m_s": {"300 K": [180, 180, 180, 200], "600 K": [180, 180, 190, 200], "900 K": [190, 190, 190, 210]}, "undoped_seebeck_coefficient_microvolt_per_K": {"300 K": -3, "600 K": -7, "900 K": -10}, "undoped_seebeck_coefficient_with_scattering_by_density_of_states_microvolt_per_K": {"300 K": -2, "600 K": -4, "900 K": -6}, "undoped_conductivity_over_relaxation_time_1e18_per_ohm_m_s": {"300 K": 180, "600 K": 180, "900 K": 190}, "undoped_carriers_of_each_sign_per_cm3": {"300 K": 1.1e+21, "600 K": 1.2e+21, "900 K": 1.2e+21}, "fermi_level_above_the_conduction_band_bottom_eV": {"300 K": [0.55, 0.55, 0.57, 0.7], "600 K": [0.55, 0.55, 0.57, 0.7], "900 K": [0.55, 0.55, 0.57, 0.7]}, "conductivity_mass_in_electron_masses": {"300 K": [0.34, 0.34, 0.34, 0.36], "600 K": [0.34, 0.34, 0.34, 0.36], "900 K": [0.34, 0.34, 0.34, 0.36]}, "seebeck_mass_in_electron_masses": {"300 K": [0.72, 0.72, 0.73, 0.78], "600 K": [0.72, 0.72, 0.73, 0.79], "900 K": [0.74, 0.74, 0.75, 0.82]}, "highest_power_factor_over_relaxation_time_1e10_W_per_m_K2_s": {"300 K": 0.69, "600 K": 2.8, "900 K": 7.0}, "doping_at_that_power_factor_per_cm3": {"300 K": 1e+21, "600 K": 1e+21, "900 K": 1e+21}, "seebeck_coefficient_at_that_power_factor_microvolt_per_K": {"300 K": -6, "600 K": -12, "900 K": -18}, "overlap_of_these_bands_eV": 1.55}, "ground_state": {"method": "r²SCAN", "program": "dft", "energy_above_hull_meV_per_atom": 29, "magnetic_order": "none"}, "notes_on_the_results": {"notes": ["The undoped crystal's own electrons and holes change the coefficient by 10 μV/K or more up to 10²¹ per cm³ at 300 K, up to 10²¹ at 600 K and up to 10²¹ at 900 K, and the second set's often at heavier doping and lower temperature too. Those values hang on the overlap, and on giving electrons and holes the same relaxation time. r²SCAN can close a real gap. HSE06 gives these bands no gap.", "The bands have an overlap of 1.55 eV, against an overlap of 1.01 eV without spin–orbit coupling. A narrow gap or an overlap can change much with the method, and these results with it.", "Within 0.3 eV of their bottom, the conduction bands have minima at X (3 valleys). Valleys with a barrier of under 15 meV between them count as one.", "BoltzTraP2 interpolated the bands from 686 k-points that symmetry leaves distinct, and misses further points in and around the overlap by about 2 meV.", "If the real crystal has a gap, even HSE06 may leave it too narrow or closed, since the structure was relaxed without one, which can move the bonds that set it.", "The undoped values hang on the overlap, and the coefficient above all on the assumption that electrons and holes have the same relaxation time.", "The highest power factor is sought among the dopings of 10¹⁷ to 10²¹ per cm³ that give the coefficient the carriers' own sign, and leave the Fermi level within 0.5 eV of the overlap. At 300, 600 and 900 K it is still rising at one of those limits. At 300, 600 and 900 K its coefficient is under 100 μV/K in size, so the carriers' own conduction of heat would leave a poor thermoelectric."]}, "run_times": {"this_property": ["r²SCAN+SOC single point with band energies (3 atoms, 9×9×9 k-mesh, bands at 35 k-points): 23 s on 4 vCPUs (AMD EPYC).", "r²SCAN+SOC single point with band energies, 3 runs (3 atoms, 9×9×9 k-mesh): from 10 s (bands at 184 k-points) to 22 s (bands at 246 k-points) on 16 vCPUs (AMD EPYC), summing to 44 s.", "BoltzTraP2, band interpolation and Boltzmann transport (3 atoms, 10 bands, 686 irreducible k-points): 36 s on 4 vCPUs (AMD EPYC).", "BoltzTraP2, band interpolation and search for valleys (3 atoms, 10 bands, 686 irreducible k-points): 35 s on 4 vCPUs (AMD EPYC).", "Together these used 18 vCPU-minutes."]}}